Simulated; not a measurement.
{"property": "XPS core-level shifts at a defect", "host": "diamond", "formula": "C", "space_group": "Fd-3m", "defect": "Co on a site of C", "symbol": "Co_C(+1)", "charge": 1, "series": ["Core-level shifts of the host's atoms around a guest on a site of C in diamond"], "method": "Every value is calculated by DFT, and not measured, in the plane-wave PAW program VASP 6.6.1. The cell has 216 sites, on a lattice from r²SCAN in our DFT code, with one mean-value k-point, a cutoff of 410 eV and the PAW files C and Co. The start is the lowest state of this charge in an earlier search of many sites, shapes and spins, in r²SCAN and HSE06. Its relaxation is in the meta-GGA r²SCAN, as a closed shell. That state's bonds, charges and core levels are used to choose at most three atoms, within 5.5 Å of the defect. On that structure, r²SCAN, the screened hybrid HSE06 and the GGA PBEsol give each one's binding energy as the difference of two total energies (ΔSCF), without and with a whole core hole. Its electron leaves the cell, the valence electrons relax, and the atoms and the other core electrons are held. The hole has no spin, and there is no spin–orbit coupling. Such an energy holds a constant of the PAW file, so only its shift is given, from a reference in the same supercell. Our own code aligns each cell with the perfect one by its far atoms' core levels, and takes out the potential of a charged defect's images, as Kumagai and Oba's point charges (Phys. Rev. B 89, 195205) in the crystal's calculated static permittivity. The warm-ups start from neutral atoms' density, which in a charged cell draws a harmless warning from VASP's mixer (BRMIX).", "definitions": "A positive shift is to a higher binding energy. It's that between two peaks of one sample, with one Fermi level, in the limit of few defects. A defect that moves the Fermi level also moves all the peaks together, which isn't counted. A charged defect's own potential is counted, with no screening by free carriers or by a nearby defect of the other sign. The initial-state part is from the Kohn–Sham core level in the ground state, and the screening part is the rest, which is negative where the electrons screen the hole better than at the reference. The final state is the one that an SCF with a closed shell reached, and there are no satellites, widths or intensities. Few atoms lie beside a dilute defect, so a shift doesn't show that its peak could be seen. A small v is a vacancy.", "lab_check": "This method missed its lab check, whose mark was a mean miss of 25%. On 36 shifts of a host's atom with one or two known bonds changed, r²SCAN's mean miss was 0.63 eV, or 56% of the measured shifts' mean size (59% in HSE06 and 52% in PBEsol). Of the 34 that were measured at 0.3 eV or more, it gave 33 the right sign and 1 almost no shift, but it gave the smaller shift of Si–H in silicon the wrong sign. All are lines of O, C, Si, Ge or As, so no metal's line was checked, and none was measured at a lone defect in a bulk crystal. They are of the same bond at a surface, at an interface or in a film, where its strain, screening and charge differ. Our shift was too large in 13 of the 14 where our defect was charged (mostly O–H), and too small in 15 of the 22 where it was neutral. On 6 shifts between two forms of a guest, mostly in heavily doped or implanted samples, r²SCAN's mean miss was 2.55 eV (89%), with every sign right. Most of that miss is from two shifts in SiO₂ between forms of opposite charge, which it made about 2.5 times too large.", "known_error": "In our tests in r²SCAN, a cell about twice as large moved 35 shifts at 16 charged defects by a mean 0.02 eV (1.5% of their mean size) and at most 0.08, and 12 shifts at 6 neutral ones by a mean 0.04 eV (6%) and at most 0.15, at a deep defect in silicon. A cutoff of 600 eV with harder PAW files for the light elements moved 20 shifts by a mean 0.01 eV (0.7%). Like atoms' core levels in the perfect cells differ by up to 0.04 eV, and mostly by under 0.01, so a shift of under 0.1 eV means little. Searching 47 defects again, with three times the random moves, found a state that was over 0.1 eV lower at 5 of their 154 stable charges (3%), all in oxides.", "notes": ["Co's own line isn't given, as this defect is the reference for Co's other forms in this crystal.", "With one k-point, atoms that should be alike beside a deep defect in silicon can differ in their places and shifts, and the most shifted of them is the one given. This host has shown the same error."], "lines": [{"line": "C 1s", "atom": "C3", "which": "the C whose bonds the defect changes most, or one of several such, which is on or near a site of its own, 1.7 Å from the nearest part of the defect", "neighbours_in_r²SCAN": "3 C at 1.51 Å and 1 Co at 1.74 Å", "against": "the line of C in the perfect crystal", "note": "With the hole the far atoms feel only part of the charge that they do of a hole in the perfect crystal (71% in r²SCAN and 72% in PBEsol). So some charge may have fallen towards that hole, or another final state may lie close by, and this shift is less sure.", "shift_eV": {"r²SCAN": 0.11, "HSE06": 0.18, "PBEsol": 0.15}, "agreement_between_methods": "The three methods agree on the sign. They span 0.07 eV, or 48% of their mean size.", "parts_in_r²SCAN_eV": {"initial_state": 0.6, "screening": -0.49}, "alignment_and_images_included_in_r²SCAN_eV": 0.66, "reference_sites_in_r²SCAN": [{"neighbours": "4 C at 1.54 Å"}]}, {"line": "C 1s", "atom": "C11", "which": "of the C at and around the defect, the one with the largest initial-state shift, which is on or near a site of its own, 2.6 Å from the nearest part of the defect", "neighbours_in_r²SCAN": "4 C at 1.51 to 1.55 Å", "against": "the line of C in the perfect crystal", "shift_eV": {"r²SCAN": 0.82, "HSE06": 0.85, "PBEsol": 0.8}, "agreement_between_methods": "The three methods agree on the sign. They span 0.05 eV, or 6% of their mean size.", "parts_in_r²SCAN_eV": {"initial_state": 0.9, "screening": -0.08}, "alignment_and_images_included_in_r²SCAN_eV": 0.64, "reference_sites_in_r²SCAN": [{"neighbours": "4 C at 1.54 Å"}]}], "structure_in_r²SCAN": {"shape": "One Co lies on a 4-fold site of C, with 4 C at 1.74 Å.", "largest_force_eV_per_Å": 0.02, "triplet_above_the_closed_shell_at_this_structure_and_k_point_eV": 2.44, "nearest_and_most_shifted_atoms": {"columns": "atom, x, y and z (Å from the defect's middle), and initial-state shift (eV; C 1s) from its own site in the perfect crystal, or for one of the defect's own atoms from its reference", "rows": ["Co1 0.000 0.000 0.000 –", "C2 -1.000 -1.009 1.001 +0.60", "C3 -1.000 1.001 -1.009 +0.60", "C4 1.010 1.001 1.001 +0.60", "C5 1.005 -1.004 -1.004 +0.59", "C6 -1.800 -0.007 1.801 +0.89", "C7 -1.800 1.801 -0.007 +0.89", "C8 0.008 1.801 1.801 +0.89", "C9 -1.799 -0.001 -1.807 +0.89", "C10 -1.799 -1.807 -0.001 +0.89", "C11 0.001 1.800 -1.807 +0.90", "C12 0.001 -1.807 1.800 +0.90", "C13 1.807 1.800 -0.001 +0.89", "C14 1.807 -0.001 1.800 +0.89", "C15 0.007 -1.806 -1.806 +0.87", "C16 1.807 -0.006 -1.806 +0.87"]}, "primitive_cell_Å": ["0.0000 1.7799 -1.7799", "-1.7799 -1.7799 0.0000", "0.0000 1.7799 1.7799"], "supercell_matrix": [[-3, 0, 3], [-3, 0, -3], [-3, -6, -3]], "nearest_image_Å": 10.7}, "run_times": ["r²SCAN relaxation in VASP, with core levels and a triplet's single point (216 atoms): 263 s on 16 vCPUs (AMD EPYC).", "r²SCAN relaxation of the perfect cell in VASP, with core levels and Bader charges (216 atoms): 156 s on 16 vCPUs (AMD EPYC).", "r²SCAN single point in VASP, and its Bader charges in critic2 (216 atoms): 141 s on 16 vCPUs (AMD EPYC).", "r²SCAN single points without a core hole and with each, in VASP, from a semilocal warm-up, 2 runs (216 atoms): 201 to 383 s each on 16 vCPUs (AMD EPYC).", "HSE06 single point without a core hole, in VASP, from a semilocal warm-up, 2 runs (216 atoms): 385 to 1,116 s each on 16 vCPUs (AMD EPYC).", "HSE06 single point with a core hole, in VASP, from a semilocal warm-up, 3 runs (216 atoms): 319 to 3,876 s each on 16 vCPUs (AMD EPYC, Intel Xeon).", "PBEsol single points without a core hole and with each, in VASP, from a semilocal warm-up, 2 runs (216 atoms): 156 to 304 s each on 16 vCPUs (AMD EPYC).", "PBEsol single point without a core hole, in VASP, from a semilocal warm-up (216 atoms): 80 s on 16 vCPUs (AMD EPYC)."]}